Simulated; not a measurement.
{"material": "TaNi₂Ga on F-terminated diamond(111)", "family": "contacts to diamond", "design": {"semiconductor": "diamond", "face": "(111)", "contact": "TaNi2Ga", "termination": "F"}, "name": "TaNi₂Ga on F-terminated diamond(111)", "semiconductor": "diamond", "semiconductor_face": "(111)", "contact": "TaNi2Ga", "contact_structure": "relaxed from COD 1522471", "contact_space_group": "Fm-3m", "spin": "none, so any magnetic order is left out", "terminating_element": "F", "segregated_element": null, "method": "Periodic cells of alternating semiconductor and contact, each with two interfaces and its own orientation of the contact, which takes the strain. The learned potential PET-MAD chose each cell's endings and arrangement. Our DFT code then relaxed all but the semiconductor's middle in r²SCAN (PAW, 480 eV). A barrier joins r²SCAN's Fermi level to the bulk's HSE06 band edges through the electrostatic potential in that middle, with spin–orbit coupling in the valence edge. It and the interface energy are means of the cell's two interfaces. The interface energy is against the bulk semiconductor and the strained contact, whose strain energy is the learned potential's, at the chemical potentials given, which are in the middle of any range that is left free, and against the pure element for any added atoms. That with no reservoir has each cell at the potentials that favour it least, of those that the two crystals allow. A relaxation has settled once its forces are under 0.12 eV/Å and the next step promises under 0.03 eV, or once they are under 0.35 eV/Å and two steps have gained under 0.03 eV.", "check_against_measurements": {"summary": "This method failed its comparison with measurements on such contacts. Against published hole barriers of 38 contacts on bare or terminated diamond, it was 0.62 eV off (root mean square), and 0.31 eV too high on average. The difference between two contacts or terminations was 0.66 eV off, which ties with the 0.67 eV of predicting none. Compounds and interface energies are unchecked. That comparison came before terminated faces were made to keep their order, and a rerun of most of those cases was no better. The calculated gap is 5.30 eV, against a measured 5.47 (as quoted by Baumann and Nemanich, Journal of Applied Physics 83, 2072, 1998). So these values are this method's, and aren't known to be a real contact's.", "properties": {}}, "notes": ["the interface energy includes the added atoms' binding, against their own gas or crystal, so it can be negative", "every interface is clean and at 0 K; the search lets the outer 3 to 4 Å of each crystal mix, which for a reactive metal can take up most or all of the contact, as that may be only 11 Å thick", "the search is short and can miss the lowest arrangement, and the barriers have no image lowering or band bending", "the k-mesh is shifted to leave out the zone's centre, so states at a band's very edge aren't sampled; a negative barrier means that the Fermi level lies in the band, and its size is rough", "VASP supplied the band edges' small steps from the k-mesh to the true extrema, and the spin–orbit shift", "each face has one terminating atom for each of its outer atoms, and the search favoured arrangements that keep that layer on it under the contact"], "electron_barrier_eV": 1.13, "hole_barrier_eV": 4.17, "hse06_band_gap_eV": 5.3, "interface_energy_J_per_m2": -3.77, "interface_energy_with_no_reservoir_J_per_m2": -3.46, "values_are": "means over the cells", "cells_without_a_result": 0, "barrier_standard_error_eV": 0.16, "barrier_standard_error_is": "from the 0.23 eV by which such a contact's cells usually scatter", "chemical_potentials_against_the_elements_eV": {"C": 0.0, "Ta": -0.49, "Ni": -0.25, "Ga": -0.49}, "cells": [{"contact_face": "(111)", "contact_strains_percent": [4.1, 4.1], "area_angstrom2": 32.9, "formula": "C132F12Ga10Ni16Ta8", "electron_barrier_eV": 1.27, "hole_barrier_eV": 4.03, "interface_energy_J_per_m2": -4.2, "k_mesh": [6, 4, 1], "largest_force_eV_per_angstrom": 0.253, "relaxation_settled": true, "thickest_mixed_layer_angstrom": 0.0, "contact_atoms": 34, "contact_atoms_over_3.6_angstrom_from_the_semiconductors": 34, "structure_from_the_learned_potential": {"lattice_angstrom": [[0.0, 4.361, 0.0], [-7.553, 0.0, 0.0], [1.151, -0.767, 41.746]], "species": ["Ni", "Ni", "Ta", "Ta", "Ni", "Ni", "Ga", "Ga", "F", "F", "F", "F", "F", "F", "C", "C", "C", "C", "C", "C", "C", "C", "C", "C", "C", "C", "C", "C", "C", "C", "C", "C", "C", "C", "C", "C", "C", "C", "C", "C", "C", "C", "C", "C", "C", "C", "C", "C", "C", "C", "C", "C", "C", "C", "C", "C", "C", "C", "C", "C", "C", "C", "C", "C", "C", "C", "C", "C", "C", "C", "C", "C", "C", "C", "C", "C", "C", "C", "C", "C", "C", "C", "C", "C", "C", "C", "C", "C", "C", "C", "C", "C", "C", "C", "C", "C", "C", "C", "C", "C", "C", "C", "C", "C", "C", "C", "C", "C", "C", "C", "C", "C", "C", "C", "C", "C", "C", "C", "C", "C", "C", "C", "C", "C", "C", "C", "C", "C", "C", "C", "C", "C", "C", "C", "C", "C", "C", "C", "C", "C", "C", "C", "C", "C", "C", "C", "F", "F", "F", "F", "F", "F", "Ga", "Ga", "Ni", "Ni", "Ta", "Ta", "Ni", "Ni", "Ga", "Ga", "Ni", "Ni", "Ta", "Ta", "Ni", "Ni", "Ga", "Ga", "Ni", "Ni", "Ta", "Ta", "Ni", "Ni", "Ga", "Ga"], "cartesian_positions_angstrom": [[-4.803, 0.007, -16.913], [-1.016, 2.19, -16.921], [-3.737, 2.182, -15.756], [-7.515, 4.376, -15.76], [-6.293, 2.19, -15.088], [-2.518, 0.014, -15.078], [-5.038, 0.005, -14.456], [-1.258, 2.191, -14.459], [-5.041, -0.007, -11.89], [-1.246, 2.183, -11.898], [-6.286, 2.176, -11.896], [-7.542, 0.003, -11.885], [-2.514, 4.368, -11.893], [-3.767, 2.18, -11.888], [-6.287, 2.175, -10.516], [-5.034, -0.004, -10.504], [-3.771, 2.17, -10.511], [-7.553, 4.359, -10.512], [-2.517, 4.357, -10.511], [-1.253, 2.173, -10.511], [-5.029, 2.901, -10.014], [-1.258, 0.721, -10.014], [-7.547, 2.903, -10.012], [-3.774, 0.719, -10.012], [-2.511, 2.9, -10.02], [-6.296, 0.723, -10.014], [-5.031, 2.905, -8.468], [-1.262, 0.721, -8.472], [-7.55, 2.901, -8.466], [-3.776, 0.724, -8.473], [-6.297, 0.719, -8.469], [-2.511, 2.903, -8.477], [-1.257, 3.63, -7.954], [-0.004, 1.445, -7.953], [-6.29, 3.628, -7.95], [-5.035, 1.445, -7.956], [-3.767, 3.632, -7.955], [-2.52, 1.451, -7.957], [-1.255, 3.633, -6.415], [-5.036, 1.452, -6.414], [-6.291, 3.628, -6.412], [-7.555, 1.45, -6.415], [-3.768, 3.631, -6.411], [-2.518, 1.449, -6.416], [-2.511, -0.002, -5.901], [0.004, 4.358, -5.905], [-1.259, 2.178, -5.906], [-3.777, 2.176, -5.903], [-6.297, 2.174, -5.902], [-5.03, 4.357, -5.906], [0.003, -0.003, -4.365], [-1.263, 2.177, -4.365], [-5.034, -0.001, -4.363], [-2.514, 4.359, -4.363], [-3.779, 2.18, -4.364], [-6.298, 2.174, -4.364], [-3.771, 0.726, -3.849], [-5.039, 2.904, -3.848], [-1.255, 0.724, -3.848], [-2.52, 2.906, -3.847], [-6.294, 0.723, -3.845], [-7.556, 2.903, -3.85], [-3.777, 0.727, -2.313], [-5.036, 2.907, -2.313], [-1.259, 0.727, -2.313], [-2.518, 2.907, -2.313], [-6.294, 0.727, -2.313], [-7.553, 2.907, -2.313], [-2.518, 1.454, -1.799], [-3.777, 3.634, -1.799], [0.0, 1.454, -1.799], [-1.259, 3.634, -1.799], [-5.036, 1.454, -1.799], [-6.294, 3.634, -1.799], [-2.518, 1.454, -0.257], [-3.777, 3.634, -0.257], [0.0, 1.454, -0.257], [-1.259, 3.634, -0.257], [-5.036, 1.454, -0.257], [-6.294, 3.634, -0.257], [-1.259, 2.18, 0.257], [-2.518, 4.361, 0.257], [-6.294, 2.18, 0.257], [0.0, 4.361, 0.257], [-3.777, 2.18, 0.257], [-5.036, 4.361, 0.257], [-1.259, 2.18, 1.799], [-2.518, 4.361, 1.799], [-6.294, 2.18, 1.799], [0.0, 4.361, 1.799], [-3.777, 2.18, 1.799], [-5.036, 4.361, 1.799], [0.0, 2.907, 2.313], [-1.259, 0.727, 2.313], [-5.036, 2.907, 2.313], [-6.294, 0.727, 2.313], [-2.518, 2.907, 2.313], [-3.777, 0.727, 2.313], [0.003, 2.91, 3.844], [-1.262, 0.726, 3.853], [-5.032, 2.906, 3.848], [-6.293, 0.725, 3.85], [-2.514, 2.908, 3.847], [-3.779, 0.725, 3.846], [-2.52, 1.455, 4.359], [-1.256, 3.63, 4.36], [-0.001, 1.455, 4.354], [-3.772, 3.634, 4.36], [-5.034, 1.452, 4.36], [-6.294, 3.632, 4.36], [-1.252, 3.631, 5.899], [-7.549, 1.452, 5.899], [-3.77, 3.636, 5.896], [-6.287, 3.632, 5.9], [-2.514, 1.452, 5.898], [-5.03, 1.45, 5.896], [0.006, -0.003, 6.409], [-3.771, 2.179, 6.406], [-1.257, 2.179, 6.405], [-6.286, 2.176, 6.409], [-2.512, -0.0, 6.407], [-5.025, 4.358, 6.405], [0.001, 4.358, 7.946], [-3.772, 2.178, 7.944], [-1.253, 2.177, 7.948], [-2.51, 4.362, 7.945], [-5.03, 0.001, 7.941], [-6.292, 2.18, 7.944], [0.002, 2.907, 8.457], [-1.254, 0.725, 8.461], [-5.032, 2.904, 8.459], [-2.514, 2.909, 8.459], [-3.769, 0.725, 8.458], [-6.293, 0.724, 8.459], [0.003, 2.9, 10.002], [-3.768, 0.724, 10.009], [-1.252, 0.724, 10.006], [-5.03, 2.907, 10.005], [-2.516, 2.904, 10.003], [-6.287, 0.722, 10.008], [-1.256, 3.627, 10.489], [-2.508, 1.454, 10.506], [-5.03, 1.449, 10.504], [0.006, 1.45, 10.505], [-6.293, 3.624, 10.505], [-3.772, 3.624, 10.508], [-2.504, 1.458, 11.874], [-6.279, 3.633, 11.875], [-7.543, 1.457, 11.881], [-1.236, 3.638, 11.882], [-3.767, 3.626, 11.881], [-5.025, 1.454, 11.886], [-1.294, 3.579, 14.454], [-5.064, 1.479, 14.473], [-3.788, 3.665, 15.107], [-0.018, 1.38, 15.095], [-6.301, 3.615, 15.772], [-2.516, 1.431, 15.774], [-4.852, 1.112, 16.908], [-1.118, 3.859, 16.9], [0.049, 1.595, 17.487], [-3.715, 3.403, 17.502], [-6.391, 3.797, 18.354], [-2.592, 1.223, 18.356], [-5.147, 1.55, 19.286], [-1.368, 3.487, 19.304], [-0.159, 1.263, 19.883], [-3.956, 3.786, 19.893], [-6.405, 3.614, 20.886], [-2.626, 1.408, 20.888], [-5.13, 1.317, 21.826], [-1.365, 3.696, 21.844], [-3.864, 3.528, 22.426], [-0.086, 1.486, 22.419], [-6.363, 3.692, 23.435], [-2.575, 1.313, 23.44], [-5.004, 1.44, 24.252], [-1.23, 3.57, 24.265]]}, "structure_relaxed_in_r2scan": {"lattice_angstrom": [[0.0, 4.361, 0.0], [-7.553, 0.0, 0.0], [1.12, -0.761, 42.774]], "species": ["Ni", "Ni", "Ta", "Ta", "Ni", "Ni", "Ga", "Ga", "F", "F", "F", "F", "F", "F", "C", "C", "C", "C", "C", "C", "C", "C", "C", "C", "C", "C", "C", "C", "C", "C", "C", "C", "C", "C", "C", "C", "C", "C", "C", "C", "C", "C", "C", "C", "C", "C", "C", "C", "C", "C", "C", "C", "C", "C", "C", "C", "C", "C", "C", "C", "C", "C", "C", "C", "C", "C", "C", "C", "C", "C", "C", "C", "C", "C", "C", "C", "C", "C", "C", "C", "C", "C", "C", "C", "C", "C", "C", "C", "C", "C", "C", "C", "C", "C", "C", "C", "C", "C", "C", "C", "C", "C", "C", "C", "C", "C", "C", "C", "C", "C", "C", "C", "C", "C", "C", "C", "C", "C", "C", "C", "C", "C", "C", "C", "C", "C", "C", "C", "C", "C", "C", "C", "C", "C", "C", "C", "C", "C", "C", "C", "C", "C", "C", "C", "C", "C", "F", "F", "F", "F", "F", "F", "Ga", "Ga", "Ni", "Ni", "Ta", "Ta", "Ni", "Ni", "Ga", "Ga", "Ni", "Ni", "Ta", "Ta", "Ni", "Ni", "Ga", "Ga", "Ni", "Ni", "Ta", "Ta", "Ni", "Ni", "Ga", "Ga"], "cartesian_positions_angstrom": [[-4.729, -0.06, -17.512], [-0.947, 2.239, -17.513], [-3.745, 2.165, -16.327], [-7.522, 4.378, -16.325], [-6.306, 2.202, -15.676], [-2.531, -0.02, -15.676], [-5.064, 0.006, -15.088], [-1.288, 2.177, -15.089], [-5.041, -0.008, -11.888], [-1.249, 2.169, -11.887], [-6.298, 2.178, -11.89], [-7.545, 0.01, -11.892], [-2.523, 4.367, -11.885], [-3.779, 2.18, -11.892], [-6.297, 2.181, -10.529], [-5.034, -0.005, -10.523], [-3.773, 2.18, -10.531], [-7.552, 4.364, -10.532], [-2.522, 4.359, -10.523], [-1.257, 2.177, -10.522], [-5.034, 2.901, -10.028], [-1.26, 0.723, -10.026], [-7.554, 2.912, -10.026], [-3.779, 0.729, -10.024], [-2.516, 2.905, -10.023], [-6.292, 0.727, -10.028], [-5.034, 2.905, -8.482], [-1.259, 0.723, -8.48], [-7.55, 2.909, -8.48], [-3.773, 0.728, -8.478], [-6.298, 0.728, -8.482], [-2.518, 2.909, -8.477], [-1.257, 3.632, -7.963], [-0.002, 1.455, -7.967], [-6.291, 3.635, -7.968], [-5.036, 1.451, -7.971], [-3.778, 3.635, -7.966], [-2.515, 1.455, -7.964], [-1.257, 3.631, -6.42], [-5.037, 1.459, -6.427], [-6.292, 3.638, -6.425], [-7.55, 1.449, -6.424], [-3.776, 3.635, -6.422], [-2.519, 1.453, -6.421], [-2.516, -0.001, -5.91], [0.001, 4.358, -5.906], [-1.256, 2.176, -5.912], [-3.778, 2.182, -5.909], [-6.295, 2.185, -5.912], [-5.034, 4.366, -5.914], [0.002, 0.0, -4.364], [-1.26, 2.18, -4.369], [-5.033, 0.0, -4.371], [-2.518, 4.362, -4.368], [-3.776, 2.182, -4.367], [-6.294, 2.18, -4.369], [-3.776, 0.728, -3.855], [-5.036, 2.908, -3.855], [-1.258, 0.727, -3.855], [-2.517, 2.909, -3.855], [-6.291, 0.727, -3.854], [-7.553, 2.906, -3.855], [-3.777, 0.727, -2.313], [-5.036, 2.907, -2.313], [-1.259, 0.727, -2.313], [-2.518, 2.907, -2.313], [-6.294, 0.727, -2.313], [-7.553, 2.907, -2.313], [-2.518, 1.454, -1.799], [-3.777, 3.634, -1.799], [0.0, 1.454, -1.799], [-1.259, 3.634, -1.799], [-5.036, 1.454, -1.799], [-6.294, 3.634, -1.799], [-2.518, 1.454, -0.257], [-3.777, 3.634, -0.257], [0.0, 1.454, -0.257], [-1.259, 3.634, -0.257], [-5.036, 1.454, -0.257], [-6.294, 3.634, -0.257], [-1.259, 2.18, 0.257], [-2.518, 4.361, 0.257], [-6.294, 2.18, 0.257], [0.0, 4.361, 0.257], [-3.777, 2.18, 0.257], [-5.036, 4.361, 0.257], [-1.259, 2.18, 1.799], [-2.518, 4.361, 1.799], [-6.294, 2.18, 1.799], [0.0, 4.361, 1.799], [-3.777, 2.18, 1.799], [-5.036, 4.361, 1.799], [0.0, 2.907, 2.313], [-1.259, 0.727, 2.313], [-5.036, 2.907, 2.313], [-6.294, 0.727, 2.313], [-2.518, 2.907, 2.313], [-3.777, 0.727, 2.313], [-0.0, 2.909, 3.853], [-1.258, 0.732, 3.854], [-5.034, 2.904, 3.854], [-6.294, 0.727, 3.854], [-2.518, 2.905, 3.853], [-3.777, 0.726, 3.853], [-2.52, 1.453, 4.369], [-1.26, 3.638, 4.362], [0.002, 1.456, 4.367], [-3.776, 3.633, 4.367], [-5.035, 1.451, 4.369], [-6.292, 3.633, 4.365], [-1.257, 3.636, 5.904], [-7.553, 1.455, 5.908], [-3.774, 3.633, 5.908], [-6.296, 3.635, 5.907], [-2.515, 1.455, 5.91], [-5.036, 1.451, 5.91], [-0.0, 0.002, 6.423], [-3.777, 2.179, 6.42], [-1.258, 2.184, 6.422], [-6.294, 2.182, 6.42], [-2.515, 0.001, 6.42], [-5.034, 4.357, 6.419], [0.0, 4.36, 7.964], [-3.776, 2.18, 7.961], [-1.259, 2.18, 7.963], [-2.516, 4.359, 7.962], [-5.034, -0.0, 7.96], [-6.294, 2.181, 7.961], [0.001, 2.906, 8.476], [-1.259, 0.727, 8.477], [-5.035, 2.908, 8.475], [-2.518, 2.906, 8.478], [-3.775, 0.726, 8.474], [-6.293, 0.727, 8.475], [0.002, 2.91, 10.021], [-3.776, 0.727, 10.019], [-1.256, 0.724, 10.022], [-5.034, 2.907, 10.019], [-2.519, 2.904, 10.022], [-6.294, 0.726, 10.02], [-1.26, 3.632, 10.519], [-2.515, 1.45, 10.522], [-5.035, 1.453, 10.519], [0.001, 1.455, 10.521], [-6.292, 3.634, 10.524], [-3.776, 3.636, 10.522], [-2.508, 1.44, 11.883], [-6.295, 3.646, 11.885], [-7.555, 1.446, 11.882], [-1.262, 3.646, 11.886], [-3.771, 3.645, 11.883], [-5.036, 1.44, 11.884], [-1.35, 3.562, 14.962], [-5.126, 1.462, 14.965], [-3.853, 3.636, 15.508], [-0.077, 1.387, 15.508], [-6.35, 3.623, 16.162], [-2.572, 1.398, 16.162], [-4.863, 1.071, 17.377], [-1.089, 3.942, 17.375], [0.078, 1.628, 17.91], [-3.697, 3.387, 17.911], [-6.351, 3.747, 18.808], [-2.574, 1.272, 18.807], [-5.148, 1.514, 19.729], [-1.37, 3.509, 19.728], [-0.162, 1.284, 20.306], [-3.94, 3.74, 20.305], [-6.368, 3.627, 21.312], [-2.59, 1.396, 21.31], [-5.053, 1.421, 22.268], [-1.276, 3.604, 22.269], [-3.8, 3.6, 22.873], [-0.024, 1.423, 22.873], [-6.323, 3.587, 23.833], [-2.548, 1.434, 23.828], [-4.98, 1.387, 24.686], [-1.204, 3.632, 24.687]]}}, {"contact_face": "(100)", "contact_strains_percent": [4.1, 0.2], "area_angstrom2": 54.9, "formula": "C200F20Ga15Ni30Ta13", "electron_barrier_eV": 0.99, "hole_barrier_eV": 4.3, "interface_energy_J_per_m2": -3.34, "rough_electron_barriers_at_the_semiconductors_upper_and_lower_faces_from_the_field_in_its_middle_eV": [1.09, 0.9], "k_mesh": [6, 2, 1], "largest_force_eV_per_angstrom": 0.197, "relaxation_settled": true, "thickest_mixed_layer_angstrom": 0.0, "contact_atoms": 58, "contact_atoms_over_3.6_angstrom_from_the_semiconductors": 58, "structure_from_the_learned_potential": {"lattice_angstrom": [[0.0, 4.361, 0.0], [-12.589, 0.0, 0.0], [1.239, -2.139, 38.897]], "species": ["Ta", "Ta", "Ta", "Ga", "Ga", "Ga", "Ni", "Ni", "Ni", "Ni", "Ni", "Ni", "Ga", "Ga", "Ga", "Ta", "F", "F", "F", "F", "F", "F", "F", "F", "F", "F", "C", "C", "C", "C", "C", "C", "C", "C", "C", "C", "C", "C", "C", "C", "C", "C", "C", "C", "C", "C", "C", "C", "C", "C", "C", "C", "C", "C", "C", "C", "C", "C", "C", "C", "C", "C", "C", "C", "C", "C", "C", "C", "C", "C", "C", "C", "C", "C", "C", "C", "C", "C", "C", "C", "C", "C", "C", "C", "C", "C", "C", "C", "C", "C", "C", "C", "C", "C", "C", "C", "C", "C", "C", "C", "C", "C", "C", "C", "C", "C", "C", "C", "C", "C", "C", "C", "C", "C", "C", "C", "C", "C", "C", "C", "C", "C", "C", "C", "C", "C", "C", "C", "C", "C", "C", "C", "C", "C", "C", "C", "C", "C", "C", "C", "C", "C", "C", "C", "C", "C", "C", "C", "C", "C", "C", "C", "C", "C", "C", "C", "C", "C", "C", "C", "C", "C", "C", "C", "C", "C", "C", "C", "C", "C", "C", "C", "C", "C", "C", "C", "C", "C", "C", "C", "C", "C", "C", "C", "C", "C", "C", "C", "C", "C", "C", "C", "C", "C", "C", "C", "C", "C", "C", "C", "C", "C", "C", "C", "C", "C", "C", "C", "C", "C", "C", "C", "C", "C", "C", "C", "C", "C", "C", "C", "C", "C", "C", "C", "C", "C", "F", "F", "F", "F", "F", "F", "F", "F", "F", "F", "Ni", "Ni", "Ni", "Ni", "Ni", "Ni", "Ga", "Ga", "Ga", "Ta", "Ta", "Ta", "Ni", "Ni", "Ni", "Ni", "Ni", "Ni", "Ta", "Ta", "Ta", "Ga", "Ga", "Ga", "Ni", "Ni", "Ni", "Ni", "Ni", "Ni", "Ta", "Ta", "Ta", "Ga", "Ga", "Ga", "Ni", "Ni", "Ni", "Ni", "Ni", "Ni"], "cartesian_positions_angstrom": [[-6.273, 0.44, -16.95], [-2.042, 0.4, -16.928], [-10.507, 0.402, -16.926], [0.02, 2.776, -16.809], [-4.151, 2.772, -16.767], [-8.398, 2.786, -16.767], [-4.167, 0.606, -15.589], [-8.377, 0.629, -15.589], [-6.274, 2.614, -15.578], [-1.999, 2.408, -15.413], [-10.549, 2.408, -15.41], [0.022, 0.783, -15.212], [-6.278, 0.478, -14.305], [-10.336, 0.218, -14.248], [-2.21, 0.219, -14.247], [0.02, 2.933, -13.948], [-11.331, 2.181, -11.914], [-1.238, 2.182, -11.915], [-8.819, 2.188, -11.897], [-0.003, 0.015, -11.904], [-7.57, 0.003, -11.9], [-6.288, 2.199, -11.897], [-10.094, 0.006, -11.886], [-5.017, -0.001, -11.898], [-2.512, 0.001, -11.89], [-3.761, 2.18, -11.893], [-8.812, 2.188, -10.519], [-7.55, 0.001, -10.513], [-6.293, 2.183, -10.514], [-5.035, 0.007, -10.512], [-3.778, 2.184, -10.515], [-11.332, 2.188, -10.49], [-10.072, 0.003, -10.488], [-2.52, 0.01, -10.49], [-1.253, 2.186, -10.496], [-0.002, 0.002, -10.483], [-6.293, 0.733, -10.018], [-7.553, 2.909, -10.019], [-8.808, 0.733, -10.017], [-10.068, 2.911, -10.014], [-11.331, 0.733, -10.01], [-2.515, 2.91, -10.018], [-5.036, 2.912, -10.019], [-1.261, 0.735, -10.008], [-3.781, 0.734, -10.008], [0.001, 2.911, -10.012], [-7.554, 2.907, -8.474], [-6.293, 0.728, -8.47], [-8.808, 0.734, -8.466], [-5.035, 2.909, -8.47], [-10.072, 2.911, -8.468], [-11.331, 0.735, -8.458], [-2.512, 2.908, -8.467], [-1.26, 0.734, -8.46], [-0.001, 2.913, -8.46], [-3.778, 0.729, -8.464], [-7.548, 1.456, -7.96], [-6.296, 3.636, -7.961], [-0.003, 1.458, -7.952], [-8.812, 3.636, -7.963], [-3.774, 3.637, -7.962], [-10.069, 1.46, -7.96], [-5.037, 1.453, -7.962], [-11.327, 3.639, -7.955], [-2.523, 1.455, -7.958], [-1.258, 3.642, -7.954], [-6.296, 3.633, -6.419], [-7.549, 1.459, -6.415], [-8.811, 3.638, -6.421], [-11.331, 3.637, -6.413], [-3.775, 3.635, -6.421], [-0.002, 1.46, -6.41], [-2.52, 1.46, -6.417], [-10.075, 1.459, -6.419], [-5.038, 1.461, -6.418], [-1.259, 3.641, -6.414], [-8.813, 2.183, -5.905], [-2.518, 0.006, -5.907], [-7.551, 4.363, -5.905], [-5.034, 4.364, -5.913], [-10.07, 4.364, -5.905], [-3.778, 2.184, -5.906], [-1.264, 2.188, -5.904], [-11.332, 2.184, -5.903], [0.0, 0.004, -5.901], [-6.292, 2.184, -5.899], [-1.259, 2.183, -4.362], [-12.592, 4.362, -4.361], [-3.782, 2.186, -4.365], [-2.52, 4.369, -4.363], [-7.551, 4.362, -4.361], [-5.038, 0.003, -4.365], [-6.296, 2.179, -4.364], [-11.331, 2.18, -4.366], [-10.072, 4.362, -4.361], [-8.812, 2.18, -4.361], [-3.779, 0.736, -3.854], [-5.042, 2.909, -3.855], [-1.259, 0.732, -3.851], [-2.522, 2.913, -3.856], [-11.332, 0.73, -3.854], [0.002, 2.907, -3.855], [-8.811, 0.729, -3.852], [-10.075, 2.906, -3.856], [-6.295, 0.732, -3.852], [-7.553, 2.906, -3.856], [-3.777, 0.727, -2.313], [-5.036, 2.907, -2.313], [-1.259, 0.727, -2.313], [-2.518, 2.907, -2.313], [-11.33, 0.727, -2.313], [0.0, 2.907, -2.313], [-8.812, 0.727, -2.313], [-10.071, 2.907, -2.313], [-6.294, 0.727, -2.313], [-7.553, 2.907, -2.313], [-2.518, 1.454, -1.799], [-3.777, 3.634, -1.799], [0.0, 1.454, -1.799], [-1.259, 3.634, -1.799], [-10.071, 1.454, -1.799], [-11.33, 3.634, -1.799], [-7.553, 1.454, -1.799], [-8.812, 3.634, -1.799], [-5.036, 1.454, -1.799], [-6.294, 3.634, -1.799], [-2.518, 1.454, -0.257], [-3.777, 3.634, -0.257], [0.0, 1.454, -0.257], [-1.259, 3.634, -0.257], [-10.071, 1.454, -0.257], [-11.33, 3.634, -0.257], [-7.553, 1.454, -0.257], [-8.812, 3.634, -0.257], [-5.036, 1.454, -0.257], [-6.294, 3.634, -0.257], [-1.259, 2.18, 0.257], [-2.518, 4.361, 0.257], [-11.33, 2.18, 0.257], [0.0, 4.361, 0.257], [-8.812, 2.18, 0.257], [-10.071, 4.361, 0.257], [-6.294, 2.18, 0.257], [-7.553, 4.361, 0.257], [-3.777, 2.18, 0.257], [-5.036, 4.361, 0.257], [-1.259, 2.18, 1.799], [-2.518, 4.361, 1.799], [-11.33, 2.18, 1.799], [0.0, 4.361, 1.799], [-8.812, 2.18, 1.799], [-10.071, 4.361, 1.799], [-6.294, 2.18, 1.799], [-7.553, 4.361, 1.799], [-3.777, 2.18, 1.799], [-5.036, 4.361, 1.799], [0.0, 2.907, 2.313], [-1.259, 0.727, 2.313], [-10.071, 2.907, 2.313], [-11.33, 0.727, 2.313], [-7.553, 2.907, 2.313], [-8.812, 0.727, 2.313], [-5.036, 2.907, 2.313], [-6.294, 0.727, 2.313], [-2.518, 2.907, 2.313], [-3.777, 0.727, 2.313], [-0.003, 2.907, 3.854], [-1.261, 0.727, 3.855], [-10.071, 2.906, 3.853], [-11.333, 0.723, 3.856], [-7.552, 2.907, 3.853], [-8.812, 0.724, 3.856], [-5.035, 2.906, 3.854], [-6.294, 0.727, 3.854], [-2.52, 2.907, 3.857], [-3.781, 0.727, 3.853], [-11.331, 3.632, 4.368], [-1.262, 3.633, 4.368], [-3.78, 3.636, 4.369], [-2.52, 1.454, 4.366], [-8.813, 3.631, 4.366], [-12.588, 1.452, 4.367], [-6.294, 3.636, 4.366], [-5.037, 1.454, 4.368], [-7.554, 1.454, 4.364], [-10.071, 1.452, 4.363], [-11.333, 3.632, 5.91], [-6.296, 3.637, 5.907], [-8.816, 3.633, 5.908], [-1.263, 3.636, 5.907], [-3.782, 3.637, 5.908], [-7.553, 1.452, 5.906], [-5.039, 1.453, 5.911], [-2.523, 1.453, 5.908], [-10.075, 1.449, 5.907], [-0.001, 1.452, 5.909], [-7.558, 4.359, 6.418], [-2.521, 4.36, 6.42], [-6.298, 2.185, 6.425], [-10.073, 4.356, 6.424], [-8.813, 2.178, 6.418], [-12.594, 4.357, 6.422], [-1.26, 2.181, 6.42], [-5.038, -0.002, 6.426], [-11.33, 2.179, 6.425], [-3.779, 2.184, 6.424], [-11.329, 2.174, 7.972], [-10.073, 4.361, 7.972], [-6.298, 2.181, 7.976], [-3.784, 2.184, 7.974], [-1.263, 2.179, 7.973], [-12.592, -0.001, 7.971], [-8.819, 2.181, 7.971], [-5.043, 4.366, 7.975], [-7.558, 4.363, 7.97], [-2.521, 0.004, 7.973], [-11.333, 0.721, 8.461], [-12.587, 2.905, 8.461], [-10.076, 2.909, 8.466], [-3.782, 0.729, 8.461], [-8.817, 0.727, 8.457], [-2.522, 2.91, 8.461], [-1.259, 0.725, 8.46], [-6.3, 0.727, 8.464], [-7.558, 2.91, 8.461], [-5.041, 2.912, 8.468], [-11.325, 0.719, 9.845], [-3.771, 0.723, 9.852], [-0.004, 2.913, 9.857], [-6.295, 0.725, 9.851], [-5.038, 2.915, 9.852], [-10.068, 2.91, 9.861], [-1.266, 0.731, 9.86], [-8.815, 0.729, 9.858], [-2.519, 2.903, 9.865], [-7.565, 2.911, 9.864], [-5.037, 0.717, 12.143], [-2.913, 2.986, 12.199], [-7.152, 2.984, 12.2], [-11.325, 2.958, 12.199], [-0.861, 0.672, 12.2], [-9.213, 0.671, 12.202], [-5.033, 2.864, 13.36], [-0.825, 2.824, 13.405], [-9.238, 2.822, 13.408], [-11.33, 0.747, 13.461], [-7.112, 0.771, 13.468], [-2.959, 0.773, 13.467], [-2.944, 3.011, 14.865], [-7.112, 3.011, 14.87], [-11.324, 3.005, 14.918], [-9.225, 0.441, 14.952], [-0.844, 0.442, 14.952], [-5.034, 0.429, 14.999], [-0.855, 2.697, 16.311], [-9.21, 2.695, 16.311], [-5.03, 2.694, 16.317], [-2.941, 0.732, 16.328], [-11.331, 0.752, 16.309], [-7.128, 0.734, 16.328], [-0.836, 0.452, 17.718], [-9.235, 0.452, 17.714], [-5.036, 0.444, 17.766], [-2.934, 3.04, 17.804], [-11.325, 3.038, 17.744], [-7.125, 3.039, 17.8], [-11.328, 0.776, 19.179], [-7.155, 0.782, 19.197], [-2.917, 0.784, 19.198], [-0.827, 2.732, 19.142], [-9.237, 2.735, 19.142], [-5.034, 2.709, 19.15], [-11.328, 3.018, 20.527], [-7.159, 3.028, 20.563], [-2.909, 3.027, 20.558], [-0.832, 0.402, 20.66], [-9.234, 0.405, 20.662], [-5.036, 0.426, 20.581]]}, "structure_relaxed_in_r2scan": {"lattice_angstrom": [[0.0, 4.361, 0.0], [-12.589, 0.0, 0.0], [1.235, -2.025, 40.976]], "species": ["Ta", "Ta", "Ta", "Ga", "Ga", "Ga", "Ni", "Ni", "Ni", "Ni", "Ni", "Ni", "Ga", "Ga", "Ga", "Ta", "F", "F", "F", "F", "F", "F", "F", "F", "F", "F", "C", "C", "C", "C", "C", "C", "C", "C", "C", "C", "C", "C", "C", "C", "C", "C", "C", "C", "C", "C", "C", "C", "C", "C", "C", "C", "C", "C", "C", "C", "C", "C", "C", "C", "C", "C", "C", "C", "C", "C", "C", "C", "C", "C", "C", "C", "C", "C", "C", "C", "C", "C", "C", "C", "C", "C", "C", "C", "C", "C", "C", "C", "C", "C", "C", "C", "C", "C", "C", "C", "C", "C", "C", "C", "C", "C", "C", "C", "C", "C", "C", "C", "C", "C", "C", "C", "C", "C", "C", "C", "C", "C", "C", "C", "C", "C", "C", "C", "C", "C", "C", "C", "C", "C", "C", "C", "C", "C", "C", "C", "C", "C", "C", "C", "C", "C", "C", "C", "C", "C", "C", "C", "C", "C", "C", "C", "C", "C", "C", "C", "C", "C", "C", "C", "C", "C", "C", "C", "C", "C", "C", "C", "C", "C", "C", "C", "C", "C", "C", "C", "C", "C", "C", "C", "C", "C", "C", "C", "C", "C", "C", "C", "C", "C", "C", "C", "C", "C", "C", "C", "C", "C", "C", "C", "C", "C", "C", "C", "C", "C", "C", "C", "C", "C", "C", "C", "C", "C", "C", "C", "C", "C", "C", "C", "C", "C", "C", "C", "C", "C", "F", "F", "F", "F", "F", "F", "F", "F", "F", "F", "Ni", "Ni", "Ni", "Ni", "Ni", "Ni", "Ga", "Ga", "Ga", "Ta", "Ta", "Ta", "Ni", "Ni", "Ni", "Ni", "Ni", "Ni", "Ta", "Ta", "Ta", "Ga", "Ga", "Ga", "Ni", "Ni", "Ni", "Ni", "Ni", "Ni", "Ta", "Ta", "Ta", "Ga", "Ga", "Ga", "Ni", "Ni", "Ni", "Ni", "Ni", "Ni"], "cartesian_positions_angstrom": [[-6.266, 0.465, -18.081], [-1.934, 0.337, -18.037], [-10.602, 0.336, -18.035], [0.027, 2.643, -18.194], [-4.157, 2.736, -17.958], [-8.374, 2.759, -17.952], [-4.128, 0.603, -16.747], [-8.405, 0.634, -16.742], [-6.261, 2.634, -16.704], [-2.042, 2.468, -16.722], [-10.491, 2.468, -16.722], [0.027, 1.061, -16.356], [-6.268, 0.478, -15.482], [-10.36, 0.38, -15.289], [-2.165, 0.376, -15.293], [0.034, 3.269, -15.403], [-11.334, 2.174, -11.901], [-1.258, 2.172, -11.9], [-8.813, 2.173, -11.895], [0.001, 0.001, -11.897], [-7.561, 0.005, -11.896], [-6.292, 2.177, -11.888], [-10.072, -0.0, -11.893], [-5.036, 0.006, -11.888], [-2.515, -0.005, -11.894], [-3.775, 2.168, -11.888], [-8.81, 2.18, -10.534], [-7.551, -0.003, -10.532], [-6.292, 2.177, -10.526], [-5.036, -0.004, -10.526], [-3.779, 2.178, -10.528], [-11.33, 2.18, -10.532], [-10.069, -0.001, -10.532], [-2.522, 0.001, -10.533], [-1.261, 2.18, -10.532], [-0.002, -0.003, -10.532], [-6.294, 0.724, -10.025], [-7.552, 2.905, -10.026], [-8.81, 0.726, -10.03], [-10.07, 2.905, -10.03], [-11.331, 0.725, -10.031], [-2.519, 2.908, -10.03], [-5.035, 2.905, -10.021], [-1.26, 0.725, -10.03], [-3.779, 0.724, -10.025], [-0.001, 2.905, -10.031], [-7.556, 2.905, -8.477], [-6.294, 0.721, -8.477], [-8.81, 0.728, -8.481], [-5.035, 2.904, -8.473], [-10.073, 2.907, -8.482], [-11.328, 0.726, -8.482], [-2.517, 2.903, -8.481], [-1.262, 0.724, -8.482], [-0.001, 2.903, -8.483], [-3.779, 0.726, -8.478], [-7.552, 1.451, -7.962], [-6.296, 3.629, -7.962], [-0.001, 1.449, -7.968], [-8.815, 3.636, -7.964], [-3.774, 3.632, -7.964], [-10.07, 1.454, -7.965], [-5.038, 1.449, -7.96], [-11.333, 3.633, -7.967], [-2.519, 1.45, -7.961], [-1.259, 3.631, -7.966], [-6.297, 3.63, -6.424], [-7.553, 1.454, -6.423], [-8.812, 3.633, -6.425], [-11.331, 3.632, -6.429], [-3.778, 3.63, -6.423], [0.0, 1.452, -6.429], [-2.519, 1.451, -6.422], [-10.07, 1.456, -6.424], [-5.037, 1.45, -6.421], [-1.259, 3.632, -6.427], [-8.811, 2.181, -5.908], [-2.518, -0.003, -5.909], [-7.553, 4.36, -5.909], [-5.037, 4.356, -5.908], [-10.072, 4.361, -5.914], [-3.778, 2.177, -5.906], [-1.259, 2.178, -5.911], [-11.331, 2.18, -5.908], [-0.0, -0.001, -5.909], [-6.294, 2.179, -5.907], [-1.26, 2.178, -4.371], [-12.589, 4.36, -4.369], [-3.777, 2.179, -4.368], [-2.52, 4.357, -4.369], [-7.554, 4.36, -4.369], [-5.035, -0.001, -4.367], [-6.295, 2.18, -4.368], [-11.329, 2.181, -4.368], [-10.071, 4.36, -4.373], [-8.813, 2.18, -4.368], [-3.777, 0.726, -3.855], [-5.035, 2.905, -3.855], [-1.261, 0.725, -3.856], [-2.518, 2.904, -3.856], [-11.329, 0.726, -3.856], [-0.001, 2.906, -3.856], [-8.813, 0.726, -3.856], [-10.07, 2.909, -3.855], [-6.295, 0.726, -3.855], [-7.554, 2.906, -3.856], [-3.777, 0.727, -2.313], [-5.036, 2.907, -2.313], [-1.259, 0.727, -2.313], [-2.518, 2.907, -2.313], [-11.33, 0.727, -2.313], [0.0, 2.907, -2.313], [-8.812, 0.727, -2.313], [-10.071, 2.907, -2.313], [-6.294, 0.727, -2.313], [-7.553, 2.907, -2.313], [-2.518, 1.454, -1.799], [-3.777, 3.634, -1.799], [0.0, 1.454, -1.799], [-1.259, 3.634, -1.799], [-10.071, 1.454, -1.799], [-11.33, 3.634, -1.799], [-7.553, 1.454, -1.799], [-8.812, 3.634, -1.799], [-5.036, 1.454, -1.799], [-6.294, 3.634, -1.799], [-2.518, 1.454, -0.257], [-3.777, 3.634, -0.257], [0.0, 1.454, -0.257], [-1.259, 3.634, -0.257], [-10.071, 1.454, -0.257], [-11.33, 3.634, -0.257], [-7.553, 1.454, -0.257], [-8.812, 3.634, -0.257], [-5.036, 1.454, -0.257], [-6.294, 3.634, -0.257], [-1.259, 2.18, 0.257], [-2.518, 4.361, 0.257], [-11.33, 2.18, 0.257], [0.0, 4.361, 0.257], [-8.812, 2.18, 0.257], [-10.071, 4.361, 0.257], [-6.294, 2.18, 0.257], [-7.553, 4.361, 0.257], [-3.777, 2.18, 0.257], [-5.036, 4.361, 0.257], [-1.259, 2.18, 1.799], [-2.518, 4.361, 1.799], [-11.33, 2.18, 1.799], [0.0, 4.361, 1.799], [-8.812, 2.18, 1.799], [-10.071, 4.361, 1.799], [-6.294, 2.18, 1.799], [-7.553, 4.361, 1.799], [-3.777, 2.18, 1.799], [-5.036, 4.361, 1.799], [0.0, 2.907, 2.313], [-1.259, 0.727, 2.313], [-10.071, 2.907, 2.313], [-11.33, 0.727, 2.313], [-7.553, 2.907, 2.313], [-8.812, 0.727, 2.313], [-5.036, 2.907, 2.313], [-6.294, 0.727, 2.313], [-2.518, 2.907, 2.313], [-3.777, 0.727, 2.313], [0.0, 2.909, 3.854], [-1.257, 0.726, 3.853], [-10.071, 2.908, 3.854], [-11.329, 0.727, 3.853], [-7.553, 2.906, 3.853], [-8.814, 0.725, 3.853], [-5.036, 2.907, 3.854], [-6.296, 0.726, 3.854], [-2.519, 2.908, 3.853], [-3.777, 0.726, 3.854], [-11.329, 3.634, 4.368], [-1.26, 3.634, 4.367], [-3.777, 3.633, 4.368], [-2.517, 1.453, 4.366], [-8.811, 3.633, 4.367], [-12.587, 1.455, 4.368], [-6.295, 3.634, 4.368], [-5.037, 1.453, 4.368], [-7.555, 1.453, 4.368], [-10.07, 1.455, 4.369], [-11.328, 3.635, 5.908], [-6.296, 3.634, 5.908], [-8.811, 3.633, 5.907], [-1.259, 3.635, 5.908], [-3.777, 3.634, 5.908], [-7.556, 1.454, 5.908], [-5.036, 1.452, 5.907], [-2.517, 1.453, 5.907], [-10.069, 1.455, 5.908], [0.0, 1.455, 5.908], [-7.554, 4.361, 6.425], [-2.518, 4.361, 6.424], [-6.295, 2.18, 6.422], [-10.069, 4.361, 6.423], [-8.812, 2.181, 6.427], [-12.587, 4.362, 6.422], [-1.258, 2.181, 6.424], [-5.036, -0.001, 6.424], [-11.329, 2.181, 6.424], [-3.778, 2.179, 6.422], [-11.329, 2.181, 7.972], [-10.07, 4.36, 7.971], [-6.296, 2.18, 7.97], [-3.776, 2.18, 7.969], [-1.259, 2.18, 7.971], [-12.589, 0.001, 7.97], [-8.81, 2.181, 7.973], [-5.037, 4.36, 7.971], [-7.555, 4.36, 7.971], [-2.518, -0.0, 7.97], [-11.329, 0.726, 8.477], [-12.588, 2.908, 8.476], [-10.07, 2.907, 8.478], [-3.777, 0.726, 8.474], [-8.812, 0.727, 8.476], [-2.518, 2.907, 8.473], [-1.26, 0.727, 8.474], [-6.296, 0.727, 8.475], [-7.552, 2.908, 8.476], [-5.036, 2.906, 8.476], [-11.33, 0.724, 9.839], [-3.772, 0.725, 9.835], [-0.002, 2.907, 9.838], [-6.296, 0.728, 9.837], [-5.036, 2.902, 9.839], [-10.073, 2.908, 9.84], [-1.257, 0.731, 9.834], [-8.813, 0.727, 9.836], [-2.523, 2.907, 9.834], [-7.549, 2.909, 9.837], [-5.033, 0.736, 13.015], [-2.94, 3.005, 13.032], [-7.126, 3.006, 13.032], [-11.326, 2.987, 13.048], [-0.818, 0.744, 13.016], [-9.245, 0.748, 13.015], [-5.033, 2.892, 14.213], [-0.837, 2.893, 14.214], [-9.228, 2.895, 14.215], [-11.326, 0.783, 14.352], [-7.139, 0.791, 14.332], [-2.927, 0.79, 14.332], [-2.94, 3.012, 15.756], [-7.127, 3.014, 15.757], [-11.326, 3.017, 15.797], [-9.222, 0.485, 15.842], [-0.842, 0.484, 15.84], [-5.033, 0.541, 15.814], [-0.852, 2.727, 17.158], [-9.212, 2.728, 17.16], [-5.034, 2.781, 17.156], [-2.946, 0.7, 17.219], [-11.326, 0.718, 17.216], [-7.119, 0.705, 17.221], [-0.861, 0.491, 18.624], [-9.203, 0.49, 18.627], [-5.032, 0.574, 18.607], [-2.955, 2.888, 18.657], [-11.327, 2.927, 18.605], [-7.11, 2.901, 18.662], [-11.326, 0.698, 20.028], [-7.114, 0.685, 20.099], [-2.95, 0.672, 20.096], [-0.862, 2.72, 20.026], [-9.204, 2.72, 20.029], [-5.032, 2.821, 20.061], [-11.328, 2.913, 21.318], [-7.186, 2.913, 21.525], [-2.877, 2.895, 21.521], [-0.883, 0.426, 21.486], [-9.181, 0.425, 21.487], [-5.031, 0.598, 21.531]]}}], "notes_on_the_results": {"notes": ["the search could add or remove atoms at the chemical potentials given, as if from a reservoir, and the interface energy includes what that gained; had the two crystals been their only source, with pure elements left over, the same cells would give −3.46 J/m², or less if those elements reacted in turn"]}, "run_times": ["structure search with the learned potential PET-MAD, 2 runs (178 to 278 atoms): 1,337 to 1,430 s each on 16 vCPUs (Intel Xeon).", "r²SCAN relaxation in our DFT code, 2 runs (178 to 278 atoms): 499 to 2,151 s each on 16 vCPUs (Intel Xeon).", "r²SCAN single point in our DFT code, 2 runs (178 to 278 atoms): 701 to 1,974 s each on 16 vCPUs (Intel Xeon)."]}